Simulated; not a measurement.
{"property": "XPS core-level shifts at a defect", "host": "monoclinic HfO₂", "formula": "HfO2", "space_group": "P2_1/c", "defect": "an interstitial N", "symbol": "N_i(-1)", "charge": -1, "series": ["Core-level shifts of N in monoclinic HfO₂", "Core-level shifts of the host's atoms around an interstitial guest in monoclinic HfO₂"], "method": "Every value is calculated by DFT, and not measured, in the plane-wave PAW program VASP 6.6.1. The cell has 144 sites, on a lattice from r²SCAN in our DFT code, with one mean-value k-point, a cutoff of 410 eV and the PAW files Hf_sv_GW, N and O. The start is the lowest state of this charge in an earlier search of many sites, shapes and spins, in r²SCAN and HSE06. Its relaxation is in the meta-GGA r²SCAN, as a closed shell. That state's bonds, charges and core levels are used to choose at most three atoms, within 5.5 Å of the defect. On that structure, r²SCAN, the screened hybrid HSE06 and the GGA PBEsol give each one's binding energy as the difference of two total energies (ΔSCF), without and with a whole core hole. Its electron leaves the cell, the valence electrons relax, and the atoms and the other core electrons are held. The hole has no spin, and there is no spin–orbit coupling. Such an energy holds a constant of the PAW file, so only its shift is given, from a reference in the same supercell. Our own code aligns each cell with the perfect one by its far atoms' core levels, and takes out the potential of a charged defect's images, as Kumagai and Oba's point charges (Phys. Rev. B 89, 195205) in the crystal's calculated static permittivity. Bader charges are from critic2, with the smooth valence density summed in the whole density's basins, so they can differ from all-electron ones. The warm-ups start from neutral atoms' density, which in a charged cell draws a harmless warning from VASP's mixer (BRMIX).", "definitions": "A positive shift is to a higher binding energy. It's that between two peaks of one sample, with one Fermi level, in the limit of few defects. A defect that moves the Fermi level also moves all the peaks together, which isn't counted. A charged defect's own potential is counted, with no screening by free carriers or by a nearby defect of the other sign. The initial-state part is from the Kohn–Sham core level in the ground state, and the screening part is the rest, which is negative where the electrons screen the hole better than at the reference. The final state is the one that an SCF with a closed shell reached, and there are no satellites, widths or intensities. Few atoms lie beside a dilute defect, so a shift doesn't show that its peak could be seen. A small v is a vacancy.", "lab_check": "This method missed its lab check, whose mark was a mean miss of 25%. On 36 shifts of a host's atom with one or two known bonds changed, r²SCAN's mean miss was 0.63 eV, or 56% of the measured shifts' mean size (59% in HSE06 and 52% in PBEsol). Of the 34 that were measured at 0.3 eV or more, it gave 33 the right sign and 1 almost no shift, but it gave the smaller shift of Si–H in silicon the wrong sign. All are lines of O, C, Si, Ge or As, so no metal's line was checked, and none was measured at a lone defect in a bulk crystal. They are of the same bond at a surface, at an interface or in a film, where its strain, screening and charge differ. Our shift was too large in 13 of the 14 where our defect was charged (mostly O–H), and too small in 15 of the 22 where it was neutral. On 6 shifts between two forms of a guest, mostly in heavily doped or implanted samples, r²SCAN's mean miss was 2.55 eV (89%), with every sign right. Most of that miss is from two shifts in SiO₂ between forms of opposite charge, which it made about 2.5 times too large.", "known_error": "In our tests in r²SCAN, a cell about twice as large moved 35 shifts at 16 charged defects by a mean 0.02 eV (1.5% of their mean size) and at most 0.08, and 12 shifts at 6 neutral ones by a mean 0.04 eV (6%) and at most 0.15, at a deep defect in silicon. A cutoff of 600 eV with harder PAW files for the light elements moved 20 shifts by a mean 0.01 eV (0.7%). Like atoms' core levels in the perfect cells differ by up to 0.04 eV, and mostly by under 0.01, so a shift of under 0.1 eV means little. Searching 61 defects again, with three times the random moves, found a lower state at 7 of their 183 stable charges (4%).", "notes": ["In our tests on a few gas molecules, this PAW file for Hf, with its frozen core, made Hf 4f shifts from the HfO₂ molecule's line about 0.3 eV (19%) larger than all-electron ΔSCF's in PySCF."], "lines": [{"line": "N 1s", "atom": "N1", "which": "the defect's own N", "neighbours_in_r²SCAN": "1 O at 1.51 Å and 3 Hf at 2.09 to 2.15 Å", "Bader_charge_in_r²SCAN_e": -0.9, "against": "the line of N_O(-1) in the same crystal", "shift_eV": {"r²SCAN": 2.05, "HSE06": 2.06, "PBEsol": 1.98}, "agreement_between_methods": "The three methods agree on the sign. They span 0.08 eV, or 4% of their mean size.", "parts_in_r²SCAN_eV": {"initial_state": 1.69, "screening": 0.36}, "alignment_and_images_included_in_r²SCAN_eV": 0.05, "reference_sites_in_r²SCAN": [{"neighbours": "4 Hf at 2.10 to 2.17 Å and 4 O at 2.57 to 2.70 Å", "Bader_charge_e": -1.7}]}, {"line": "Hf 4f", "atom": "Hf3", "which": "the Hf whose bonds the defect changes most, or one of several such, which is on or near a site of its own, 2.1 Å from the nearest part of the defect", "neighbours_in_r²SCAN": "1 N at 2.09 Å and 7 O at 2.10 to 2.30 Å", "Bader_charge_in_r²SCAN_e": 2.6, "against": "the line of Hf in the perfect crystal", "shift_eV": {"r²SCAN": -0.54, "HSE06": -0.56, "PBEsol": -0.52}, "agreement_between_methods": "The three methods agree on the sign. They span 0.04 eV, or 7% of their mean size.", "parts_in_r²SCAN_eV": {"initial_state": -0.41, "screening": -0.13}, "alignment_and_images_included_in_r²SCAN_eV": -0.12, "reference_sites_in_r²SCAN": [{"neighbours": "7 O at 2.04 to 2.25 Å", "Bader_charge_e": 2.65}]}, {"line": "O 1s", "atom": "O2", "which": "the O whose bonds the defect changes most, or one of several such, which is on or near a site of its own, 1.5 Å from the nearest part of the defect", "neighbours_in_r²SCAN": "1 N at 1.51 Å and 3 Hf at 2.20 to 2.30 Å", "Bader_charge_in_r²SCAN_e": -0.92, "against": "the line of O on the same kind of site in the perfect crystal", "shift_eV": {"r²SCAN": 1.16, "HSE06": 1.14, "PBEsol": 1.23}, "shift_from_the_mean_line_of_all_its_sites_eV": {"r²SCAN": 0.92, "HSE06": 0.88, "PBEsol": 0.99}, "agreement_between_methods": "The three methods agree on the sign. They span 0.09 eV, or 8% of their mean size.", "parts_in_r²SCAN_eV": {"initial_state": 1.39, "screening": -0.23}, "alignment_and_images_included_in_r²SCAN_eV": -0.12, "reference_sites_in_r²SCAN": [{"share": 0.5, "neighbours": "4 Hf at 2.14 to 2.25 Å", "Bader_charge_e": -1.35, "shift_from_the_mean_eV": 0.24}, {"is_this_atom's": true, "share": 0.5, "neighbours": "3 Hf at 2.04 to 2.14 Å", "Bader_charge_e": -1.29, "shift_from_the_mean_eV": -0.24}]}], "structure_in_r²SCAN": {"shape": "One N lies 0.65 Å from a 3-fold site of O, with 1 O at 1.51 Å and 3 Hf at 2.09 to 2.15 Å. The site of O that holds N and O is of kind 2 of 2, which has 3 Hf at 2.04 to 2.14 Å in the perfect crystal.", "largest_force_eV_per_Å": 0.02, "triplet_above_the_closed_shell_at_this_structure_and_k_point_eV": 3.9, "nearest_and_most_shifted_atoms": {"columns": "atom, x, y and z (Å from the defect's middle), Bader charge (e), and initial-state shift (eV; Hf 4f, N 1s and O 1s) from its own site in the perfect crystal, or for one of the defect's own atoms from its reference", "rows": ["N1 0.000 0.000 0.000 -0.90 +1.69", "O2 -0.774 1.052 0.756 -0.92 +1.39", "Hf3 -1.476 -1.041 1.052 +2.60 -0.41", "Hf4 1.365 1.553 0.570 +2.61 -0.18", "Hf5 -1.031 1.092 -1.533 +2.60 -0.30", "O6 0.213 -0.278 -2.476 -1.28 -0.36", "O7 2.575 0.021 -0.656 -1.34 -0.24", "O8 0.631 2.265 -1.280 -1.29 -0.13", "O9 0.181 -2.270 1.417 -1.29 -0.34", "O10 -2.655 0.021 -0.618 -1.35 -0.21", "O11 2.072 0.090 1.991 -1.36 -0.19", "O12 -0.740 -0.427 2.954 -1.29 -0.20", "Hf13 1.851 -1.430 -2.055 +2.65 -0.12", "O14 0.655 -2.899 -1.294 -1.30 -0.12", "O15 -2.133 -2.496 -0.394 -1.36 -0.20", "O16 0.351 3.248 1.253 -1.29 -0.38", "O17 -2.184 2.779 -0.440 -1.34 -0.30", "O18 -1.686 2.616 -3.029 -1.36 -0.32"]}, "references": {"N_O(-1)": "One N lies on a 4-fold site of O, with 4 Hf at 2.10 to 2.17 Å and 4 O at 2.57 to 2.70 Å. The site of O that holds N is of kind 1 of 2, which has 4 Hf at 2.14 to 2.25 Å in the perfect crystal."}, "primitive_cell_Å": ["5.1136 0.0000 -0.0068", "0.0000 5.1816 0.0000", "-0.8647 0.0000 5.2237"], "supercell_matrix": [[-1, 2, -1], [1, 2, 1], [2, -1, -1]], "nearest_image_Å": 12.4}, "run_times": ["r²SCAN relaxation in VASP, with core levels and a triplet's single point, 2 runs (144 to 145 atoms): 472 to 634 s each on 16 vCPUs (AMD EPYC).", "r²SCAN relaxation of the perfect cell in VASP, with core levels and Bader charges (144 atoms): 341 s on 16 vCPUs (AMD EPYC).", "r²SCAN single point in VASP, and its Bader charges in critic2, 3 runs (144 to 145 atoms): 228 to 274 s each on 16 vCPUs (AMD EPYC, Intel Xeon).", "r²SCAN single points without a core hole and with each, in VASP, from a semilocal warm-up, 4 runs (144 to 145 atoms): 404 to 1,371 s each on 16 vCPUs (AMD EPYC).", "HSE06 single point without a core hole, in VASP, from a semilocal warm-up, 3 runs (144 to 145 atoms): 1,096 to 1,592 s each on 16 vCPUs (AMD EPYC, Intel Xeon).", "HSE06 single point with a core hole, in VASP, from a semilocal warm-up, 7 runs (144 to 145 atoms): 1,069 to 2,022 s each on 16 vCPUs (AMD EPYC, Intel Xeon).", "PBEsol single points without a core hole and with each, in VASP, from a semilocal warm-up, 4 runs (144 to 145 atoms): 370 to 873 s each on 16 vCPUs (AMD EPYC).", "PBEsol single point without a core hole, in VASP, from a semilocal warm-up (144 atoms): 222 s on 16 vCPUs (AMD EPYC)."]}